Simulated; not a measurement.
{"formula": "Cs2SeOF4", "space_group": "Cmcm", "property": "band gap", "method": {"name": "HSE06, without phonons or spin–orbit coupling, but for the values that name the coupling", "program": "dft"}, "notes": ["HSE06's band edges were sought on its k-mesh, at points where the ground state's bands lie at or near their edges, and where its own levels pointed to a narrower gap. So a place that symmetry doesn't fix is usually taken from those bands, and is only rough.", "Coordinates of k are in the reciprocal axes of the conventional cell."], "values": {"band_gap_eV": 6.73, "gap_type": "indirect", "valence_top_at": "near k = (0.56, 0, 0)", "conduction_bottom_at": "near k = (0, 0, 0.33)", "least_direct_gap_eV": 6.77, "least_direct_gap_at": "near k = (0, 0, 0.33)", "band_gap_with_spin_orbit_eV": 6.69}, "structure": {"cell": {"a": 6.467, "b": 14.47, "c": 7.152}, "sites": [["Cs", "4c", 0, 0.0506, 0.25], ["Cs", "4c", 0, 0.738, 0.25], ["Se", "4c", 0, 0.3825, 0.25], ["O", "4c", 0, 0.271, 0.25], ["F", "16h", 0.2213, 0.3888, 0.0561]], "relaxed_in": "r²SCAN", "starting_structure": "a calculated one, made by putting other elements into a structure from the Materials Project or the Crystallography Open Database and relaxing it with the learned potential PET-OMat"}, "ground_state": {"method": "r²SCAN", "program": "dft", "energy_above_hull_meV_per_atom": 0, "band_gap_eV": 5.66, "magnetic_order": "none"}, "notes_on_the_results": {"notes": ["The gap with spin–orbit coupling is HSE06's, less the 0.04 eV that the coupling takes from the gap in r²SCAN on this structure."], "on_the_method": {"known_error": "In our tests on 19 crystals other than halides to which it gave over 6 eV, HSE06 missed the measured gap, mostly an edge of absorption, by 0.65 eV on average, and was usually too narrow."}}, "run_times": {"this_property": ["HSE06 single point with band energies (16 atoms, 3×3×3 k-mesh, bands at 7 k-points): 16 s on 16 vCPUs (AMD EPYC).", "r²SCAN+SOC single point with band energies (16 atoms, 36 k-points, with a search for the band edges over many further k-points): 20 s on 16 vCPUs (AMD EPYC).", "Together these used 9.6 vCPU-minutes.", "Of these, the runs added for a study of the band edges with spin–orbit coupling (methods run: r²SCAN+SOC) used 5.3 vCPU-minutes.", "A calculation may also rest on runs that weren't added for it."]}}